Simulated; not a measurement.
{"formula": "ZrCrB4", "space_group": "Cmmm", "property": "magnetic ground state among collinear orders", "method": {"name": "r²SCAN", "program": "dft", "known_error": "On metals of V to Ni other than oxides and halides in our tests, it told rightly whether a magnet has a net moment or is an antiferromagnet in 82 of 96, made strong magnets' net moments 14% too large on average, and gave moments to 13 of 22 that have no magnetic order. Its competing phases and elements may have used one too. Put on one zero, their energies agreed within 0.13 meV per atom in nine of ten, but about one magnetic run in fifty ended in another state."}, "notes": ["The moments are spins alone, and a site's is that within a sphere whose radius is about 0.4 of its atom's shortest bond.", "r²SCAN can give a metal moments that are too large, or that the real one lacks, and can choose the wrong order."], "caution": "Some of these results are doubtful; see the notes after them.", "values": {"magnetic_order": "antiferromagnetic", "kind_of_order_is_decided_in_this_method": true, "net_moment_μB_per_formula_unit": 0.0, "site_moments_μB": {"Cr": [1.3, -1.3]}, "list_of_orders": [{"order": "the ground state's order (spins opposed in all of the Cr–Cr pairs at 2.51 Å, none at 3.30 Å, all at 4.66 Å and none at 4.71 Å)", "energy_meV_per_magnetic_atom": -19.1}, {"order": "spins opposed in all of the Cr–Cr pairs at 2.51 Å, none at 3.30 Å, all at 4.66 Å and all at 4.71 Å", "energy_meV_per_magnetic_atom": -10.1}, {"order": "spins opposed in none of the Cr–Cr pairs at 2.51 Å, none at 3.30 Å, all at 4.66 Å and half at 4.71 Å", "energy_meV_per_magnetic_atom": -0.8}, {"order": "parallel spins", "energy_meV_per_magnetic_atom": 0}]}, "structure": {"cell": {"a": 7.168, "b": 9.182, "c": 3.299}, "sites": [["Zr", "4i", 0, 0.1985, 0], ["Cr", "4g", 0.3286, 0, 0], ["B", "4h", 0.1211, 0, 0.5], ["B", "4j", 0, 0.4064, 0.5], ["B", "8q", 0.2245, 0.3413, 0.5]], "relaxed_in": "r²SCAN", "starting_structure": "a calculated one, made by putting other elements into a structure from the Materials Project or the Crystallography Open Database and relaxing it with the learned potential PET-OMat"}, "ground_state": {"method": "r²SCAN", "program": "dft", "energy_above_hull_meV_per_atom": 0}, "notes_on_the_results": {"notes": ["By their coarse meshes of k-points, the list's energies can be several meV off.", "Spins are opposed in all of the Cr–Cr pairs at 2.46 Å and in none at 3.30 Å. The spins form (100) layers 1.1 to 2.5 Å apart, two up and two down.", "This is the lowest state found from 18 collinear starts. The list's distances and energies, per Cr, are from rougher runs with fewer k-points, on the structure relaxed from parallel spins. With the two compared states relaxed and with the full k-points, this state lies 27 meV per Cr below parallel spins. The list leaves out further states, from +1.9 up."]}}